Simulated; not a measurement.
{"formula": "Ag3IrF6", "space_group": "P2_1/c", "property": "band gap", "method": {"name": "HSE06, without phonons or spin–orbit coupling, but for the values that name the coupling", "program": "dft", "known_error": "We have no test on such crystals, and in our tests on nine compounds of Pd, Pt or Ir without moments, none an oxide, fluoride or chloride, HSE06 missed the measured gap by 0.3 eV on average, either way."}, "notes": ["In our tests on eight semiconductors of Ru or Ir, HSE06's gaps were 0.3 eV wider than measured on average, and r²SCAN's were the nearer in six.", "The change that spin–orbit coupling makes to the gap is from HSE06 made self-consistent with it.", "The remaining notes are on the crystal's structure and ground state.", "The ground state's two gaps alone don't show whether spin–orbit coupling has inverted the bands."], "structure": {"cell": {"a": 5.814, "b": 6.18, "c": 9.292, "beta": 121.28}, "sites": [["Ag", "2a", 0, 0, 0], ["Ag", "4e", 0.2051, 0.0749, 0.7459], ["Ir", "2d", 0.5, 0, 0.5], ["F", "4e", 0.165, 0.1617, 0.4493], ["F", "4e", 0.2568, 0.7389, 0.4172], ["F", "4e", 0.4104, 0.062, 0.2634]], "relaxed_in": "r²SCAN", "starting_structure": "a calculated one from the Alexandria database"}, "values": {"band_gap_eV": 2.0, "gap_type": "direct", "valence_top_at": "Γ", "conduction_bottom_at": "Γ", "least_direct_gap_eV": 2.0, "band_gap_with_spin_orbit_eV": 1.64, "least_direct_gap_with_spin_orbit_eV": 1.64}, "ground_state": {"method": "r²SCAN", "program": "dft", "energy_above_hull_meV_per_atom": 13, "band_gap_eV": 0.56, "band_gap_with_spin_orbit_eV": 0.26, "magnetic_order": "none"}, "run_times": {"this_property": ["HSE06 single point with band energies, 3 runs (20 atoms, bands at 6 k-points): from 30 s (18 k-points) to 42 s (60 k-points) on 16 vCPUs, summing to 1.7 min.", "HSE06+SOC single point with band energies (20 atoms, 36 k-points, bands at 1 k-point): 2.4 min on 32 vCPUs (AMD EPYC).", "Together these used 1.7 vCPU-hours."]}}